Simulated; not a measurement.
{"formula": "SbP5", "space_group": "Cm", "property": "one free layer's structure and bands, and the energy to peel it off the crystal", "method": {"name": "r²SCAN+rVV10, with HSE06 for the gap that is marked so", "program": "dft", "known_error": "In our tests its exfoliation energies lay within the wide scatter of measurements for three crystals and 35% under the one measurement for a fourth, the gaps of 11 monolayers were on average a fifth narrower than tunnelling spectra give on a substrate (which itself narrows them), and the ionisation energies of three dichalcogenides were within 0.15 eV of the usual values on a substrate, so that with the narrow gaps their affinities came out 0.4 to 0.6 eV too large, while wide-gap BN's ionisation energy was 1.5 eV too small. Those tests were all without HSE06."}, "notes": ["A layer's two faces differ, and the crystal's layers all point one way, so the free layer's energy includes that of the field across it, which the crystal lacks.", "The layer is polar, so its ionisation energies and affinities are for its lower face and then its upper one, by the heights in its structure.", "The layer's other figures leave out spin–orbit coupling.", "The layer was relaxed with about 14 Å of vacuum between its images, keeping its symmetry, and wasn't tested for distortions or unstable vibrations. Its cell is converged to about 0.3% by its stress, with any steps made between relaxations in fixed cells.", "The space group and the ground state are the bulk crystal's, as are the sizes of the errors in the later notes, though their warnings about the method hold for the layer too.", "The remaining notes are on the crystal's structure and ground state.", "Without spin–orbit coupling, a narrow gap in r²SCAN+rVV10 of a compound of Sb, Te, Hg or Tl can be too wide as well as too narrow."], "caution": "Some of these results are doubtful; see the notes after them.", "values": {"exfoliation_energy_meV_per_Å2": 16.9, "exfoliation_energy_meV_per_atom": 71, "exfoliation_energy_from_a_better_stacking_meV_per_Å2": 20.2, "layer_band_gap_eV": 1.5, "layer_gap_is_direct": true, "layer_valence_top_at": "Γ", "layer_conduction_bottom_at": "Γ", "layer_band_gap_hse06_eV": 1.93, "layer_band_gap_with_spin_orbit_eV": 1.46, "layer_ionisation_energy_eV": [5.71, 5.35], "layer_electron_affinity_eV": [4.21, 3.85], "layer_step_in_vacuum_level_eV": 0.35, "layer_magnetic_order": "none", "layer_thickness_between_outermost_nuclei_Å": 2.79, "layer_strain_when_freed_percent": {"least": -0.4, "greatest": 0.6}, "layer_spacing_in_the_crystal_Å": 5.51, "shortest_contact_between_layers_Å": 3.44}, "structure": {"free_layer": {"layer_group_in_its_standard_setting": "cm11", "cell": {"a": 3.41, "b": 7.636, "gamma": 102.9}, "columns": ["element", "x", "y", "height_Å"], "atoms": [["Sb", 0.0068, 0.0135, 0.774], ["P", 0.9114, 0.8228, -1.397], ["P", 0.3147, 0.6294, -1.171], ["P", 0.6068, 0.2135, -0.357], ["P", 0.2933, 0.5866, 1.026], ["P", 0.6988, 0.3977, 1.397]], "relaxed_in": "r²SCAN+rVV10"}, "bulk_crystal": {"cell": {"a": 14.8, "b": 3.424, "c": 6.006, "beta": 113.41}, "sites": [["Sb", "2a", 0, 0, 0], ["P", "2a", 0.0287, 0, 0.5974], ["P", "2a", 0.32, 0, 0.1158], ["P", "2a", 0.3652, 0, 0.8025], ["P", "2a", 0.633, 0, 0.6382], ["P", "2a", 0.7139, 0, 0.0394]], "relaxed_in": "r²SCAN+rVV10", "starting_structure": "a calculated one from the Alexandria database"}}, "ground_state": {"method": "r²SCAN+rVV10", "program": "dft", "energy_above_hull_meV_per_atom": 100, "magnetic_order": "none"}, "notes_on_the_results": {"notes": ["By an estimate from runs of rigid layers, the crystal would gain 3.3 meV/Å² by sliding its layers to another stacking.", "Where the edges lie is less sure than the gap, since other valleys may come close.", "In HSE06, by the DFT code, at the same positions and without spin–orbit coupling or a dipole correction, the layer's gap is 1.93 eV, direct or nearly so. The crystal's gap in HSE06 is 1.03 eV.", "In the DFT code's r²SCAN+rVV10, with no dipole correction, the layer's gap is 1.46 eV with spin–orbit coupling and 1.50 eV without.", "The shortest contact between the crystal's layers is Sb–P, which may be partly a chemical bond, unlike those in the van der Waals crystals of our tests."]}, "run_times": {"this_property": ["r²SCAN+rVV10 single point, 9 runs (6 atoms): from 9 s (24 k-points, cell with vacuum) to 19 s (252 k-points) on 4 vCPUs (AMD EPYC), summing to 2.4 min.", "r²SCAN+rVV10 single point (6 atoms, 252 k-points): 7 s on 16 vCPUs (AMD EPYC).", "r²SCAN+rVV10 relaxation in a fixed cell, 4 runs (6 atoms, 36 k-points, cell with vacuum): from 8 s (4 steps) to 11 s (6 steps) on 16 vCPUs (AMD EPYC), summing to 37 s.", "r²SCAN+rVV10 single point with band energies, 2 runs (6 atoms, bands at 62 k-points): 10 s (20 k-points) and 13 s (21 k-points, cell with vacuum) on 16 vCPUs (AMD EPYC).", "r²SCAN+rVV10 single point with band energies, 4 runs (6 atoms): from 18 s (20 k-points, bands at 30 k-points) to 27 s (20 k-points, bands at 51 k-points) on 4 vCPUs (AMD EPYC), summing to 94 s.", "HSE06 single point with band energies, 2 runs (6 atoms): 21 s (135 k-points, bands at 7 k-points) and 22 s (20 k-points, bands at 6 k-points) on 16 vCPUs (AMD EPYC).", "r²SCAN+rVV10+SOC single point with band energies (6 atoms, 24 k-points, bands at 10 k-points, cell with vacuum): 10 s on 16 vCPUs (AMD EPYC).", "Together these used 48 vCPU-minutes."]}}